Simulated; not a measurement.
{"fragment": "N2H4", "formula": "H4N2", "covered_by": "hfac*, 3 in the cell, or 1.9 a nm²", "abbreviations": {"hfac": "hexafluoroacetylacetonate, C5HO2F6"}, "face": "Ir(111)", "about": "Part of a network of reactions for the thermal atomic layer deposition of Ir on itself. The slab was cut from the crystal at rev-vdW-DF2's lattice (a = 3.859 Å), and is 11.1 Å thick, with its lowest 67% of atoms held. In rev-vdW-DF2's tests of this slab with Cl, CO and an adatom, a finer k-mesh than the energies' moved an energy of adsorption by up to 0.02 eV (1.0%), a wider cell (where the site was the same) by 0.05 eV (2.3%), and more held layers by 0.06 eV (2.9%), where the percentages are of those energies' mean size.", "method": "Plane-wave PAW DFT in our DFT code. rev-vdW-DF2 made the structures and vibrations, from starts that learned potentials proposed, and r²SCAN+rVV10, optB88-vdW and RPBE are single points on those structures. optB88-vdW is close kin to rev-vdW-DF2, so their agreement shows little. RPBE has no dispersion, so it binds large fragments too weakly, to the slab and to each other. A star marks what is adsorbed. Energies are electronic, with no zero-point energy unless they say so. PET-MAD ran with D3 dispersion. The slab is Ir150, with its lowest 100 atoms held, in a cell of 1.61 nm² by 30 Å, with a dipole correction. Its k-mesh is 2×2 shifted for structures and 3×3 shifted for energies, which are extrapolated from a Gaussian smearing of 0.2 eV. Each energy had a search for lower electronic states. rev-vdW-DF2's also tested for a magnet, and the other methods have spin only where it found one. In a bond or a structure the slab's atoms are marked (s) and the layer's (l), and z is from the slab's highest atom under the layer alone. Atoms count as bonded within 1.22 times the sum of their covalent radii plus 0.1 Å, and hollows of different stacking aren't told apart. Wavenumbers are with the slab held still, so by the reduced mass the stretch of a bond to one of its atoms is too low, by up to about half where that atom is much the lighter. The layer is held still too, so the stretch of a heavy atom's bond to one of its light atoms can be several times too low. The layer's copies are spectators, and whatever the equation names is added to them. Every structure has that same count, which stay whole on the slab but are arranged anew, and its energy is taken against the layer alone, as its own search arranged it, which needn't be the lowest way. What is added can squeeze the spectators into the rest of a small cell, which can cost more than on a wide face at this coverage. Only a metal atom that is added, bare or in a complex, may bond to spectators, and not if one of its ligands is their like. Any other bond to one counts as another species, and so as another step. Whether such a layer would form, or last at a process's temperature, isn't tested here.", "the_layer_alone_in_rev-vdW-DF2": {"copies_by_their_bonds": {"C to 1 Ir (×2); O to 1 Ir (×2)": 3}}, "known_errors": ["Against 9 binding energies of H, O and small molecules on Ru, Rh and Ir, derived from measurements, the mean absolute error was 0.33 eV (29% of the mean size) in rev-vdW-DF2, 0.49 (43%) in r²SCAN+rVV10, 0.33 (29%) in optB88-vdW and 0.29 (25%) in RPBE. In rev-vdW-DF2, all of them were too strong. RPBE's error is mostly that of NH₃ and two alkanes, which it binds too weakly or not at all. In rev-vdW-DF2, 7 differences between them of over 0.2 eV (0.61 on average) were 25% off, and 100% had the right sign. So rev-vdW-DF2 missed our pass mark (0.2 eV and 25%, with differences under 50% off and 85% right in sign). Trends between faces are barely tested. No measured case had a halogen, a precursor or a large ligand, or was on Mo or a compound.", "That check is of clean faces. Among spectators only two values were checked, water's binding among O on Ru and CO's barrier to burning among O on Rh (with 0.44 of a layer, against the measured 0.5), and the mean absolute error was 0.18 eV (20% of the mean size) in rev-vdW-DF2, 0.33 (37%) in r²SCAN+rVV10, 0.18 (21%) in optB88-vdW and 0.27 (30%) in RPBE. These are too few for a pass.", "A lower arrangement may exist. A fragment that is no step's reactant has seldom had such a start.", "Of 161 random states and tops on covered faces, a search twice as long from another seed found one lower by over 0.1 eV for 29 (18%), by 1.12 eV at most, and only a higher one for 25. It found one for 1 of the 2 that had none.", "In 14 random cases with no spin in the narrower cells, VASP's r²SCAN+rVV10 gave the saddles' heights over their two ends within 0.008 eV of this program's on average (1.0% of their mean size), and 0.04 eV at worst."], "search": "The learned potential PET-MAD relaxed 73 starts, and then 32 changes to the lowest. Another learned potential relaxed the lowest again. DFT relaxed 3 of the proposed structures.", "reaction": "N2H4(g) → N2H4*", "its_energy_eV": {"covered": {"rev-vdW-DF2": -2.35, "r²SCAN+rVV10": -2.79, "optB88-vdW": -2.34, "RPBE": -0.82, "range": "1.97 eV, 95% of their mean size (0.45 eV without RPBE)", "signs": "agree"}, "clean": {"rev-vdW-DF2": -1.73, "r²SCAN+rVV10": -1.99, "optB88-vdW": -1.65, "RPBE": -0.74}}, "rise_from_the_clean_face_eV": {"rev-vdW-DF2": -0.63, "r²SCAN+rVV10": -0.8, "optB88-vdW": -0.69, "RPBE": -0.08, "range": "0.72 eV, 131% of their mean size (0.17 eV without RPBE)", "signs": "agree"}, "in_rev-vdW-DF2": {"bonded": "N to 1 Ir (×2)", "bonded_on_the_clean_face": "N to 1 Ir (×2)", "bonds_to_the_slab_Å": {"N1–Ir(s)": [2.13], "N4–Ir(s)": [2.13]}, "own_bonds_Å": {"N1–H2": 1.03, "N1–H3": 1.04, "N1–N4": 1.48, "N4–H5": 1.03, "N4–H6": 1.03}, "bader_charge_e": 0.46, "bader_charges_e": {"N1": -0.69, "H2": 0.47, "H3": 0.46, "N4": -0.67, "H5": 0.44, "H6": 0.43}, "work_function_eV": {"the_layer_alone": 6.14, "with_it": 5.63}, "wavenumbers_cm-1": "201 225 269 398 522 690 715 856 1156 1167 1202 1362 1487 1526 3180 3244 3341 3365", "to_the_nearest_spectators_Å": ["H2–F(l) 1.76", "H3–O(l) 1.85", "H5–O(l) 2.56"], "structure_Å": "N1 0.00 0.00 1.96; H2 0.52 -0.69 2.51; H3 -0.94 0.21 2.35; N4 0.76 1.27 1.96; H5 0.17 2.00 2.39; H6 1.62 1.11 2.49; Ir(s) -0.22 -0.64 -0.06; Ir(s) 1.16 1.73 -0.07; F(l) 0.67 -2.18 3.45; O(l) -2.05 1.60 1.84; O(l) -0.06 4.50 1.87"}, "notes": ["Some of the clean face's values are from a cell of another width."], "run_times": ["a search for a fragment's layers with the learned potential PET-MAD (234 atoms): 5,997 s on 16 vCPUs (AMD EPYC).", "anneals by molecular dynamics, and relaxations with a learned potential, and not DFT (192 atoms): 169 s on one shared H100.", "relaxations with a learned potential, and not DFT, 2 runs (192 to 198 atoms): 2 to 3 s each on one shared H100.", "rev-vdW-DF2 relaxation of a slab in our DFT code, 7 runs (192 to 198 atoms): 476 to 763 s each on 16 vCPUs (AMD EPYC, Intel Xeon).", "a run of our DFT code that needed more memory, 3 runs (192 to 198 atoms): 278 to 481 s each on 16 vCPUs (AMD EPYC).", "a run of our DFT code that needed more memory (192 atoms): 1,212 s on 32 vCPUs (AMD EPYC).", "rev-vdW-DF2 single point on a slab in our DFT code, with a search for lower electronic states (192 atoms): 1,584 s on 60 vCPUs (Intel Xeon).", "a search for a fragment's poses with the learned potential PET-MAD (156 atoms): 227 s on 16 vCPUs (AMD EPYC).", "a search for a fragment's poses among spectators with the learned potential PET-MAD (198 atoms): 1,125 s on 16 vCPUs (AMD EPYC).", "rev-vdW-DF2 single point on a slab in our DFT code, with a search for lower electronic states, 2 runs (192 to 198 atoms): 784 to 1,171 s each on 32 vCPUs (AMD EPYC).", "r²SCAN+rVV10 single point on a slab in our DFT code, with a search for lower electronic states, 2 runs (192 to 198 atoms): 1,039 to 1,838 s each on 16 vCPUs (AMD EPYC, Intel Xeon).", "optB88-vdW single point on a slab in our DFT code, with a search for lower electronic states, 2 runs (192 to 198 atoms): 269 to 357 s each on 16 vCPUs (AMD EPYC).", "RPBE single point on a slab in our DFT code, with a search for lower electronic states, 2 runs (192 to 198 atoms): 253 to 304 s each on 16 vCPUs (AMD EPYC).", "rev-vdW-DF2 single point on a slab in our DFT code, with a search for lower electronic states (192 atoms): 203 s on 16 vCPUs (AMD EPYC).", "rev-vdW-DF2 force constants of an adsorbate by finite differences in our DFT code (198 atoms): 7,464 s on 16 vCPUs (Intel Xeon)."]}